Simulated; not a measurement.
{"formula": "NbV2Al4", "space_group": "I4/mmm", "property": "orbital make-up of the electronic states", "method": {"name": "r²SCAN, with Löwdin's projections of the states", "program": "our DFT code", "known_error": "In our tests on 61 crystals, our DFT code and VASP agreed within 0.05 eV on a centre and 1 point on a share nine times in ten, but another choice of orbitals often changes a share by 10 to 60% of itself, and typically moves a centre by 0.1 eV, or by 0.3 for an early metal's d and 0.7 for a metal's p."}, "notes": ["Our DFT code projects the states on free atoms' orbitals, made orthogonal by Löwdin's method, and our own script averages over energy, so counts and shares are approximate.", "A shell's centre is the mean energy of the middle 80% of its filled states, over all its element's atoms, and its marks are the means around their 10% and 90% points. Its count includes its share of the bonds, so a formally empty shell has one too.", "Energies are from the Fermi level, and states are counted down to −17 eV. A shell may have gaps between its marks, so its centre is a mean and needn't be a level. Weight in a distant band can pull a mark far out, and the centre too.", "Densities of states are of both spins, and are converged to about 5%, except beside narrow peaks and in dips. Those at the Fermi level are averaged over about 0.1 eV, so beside a steep edge they take in its tail.", "The rest of the states lies in shells that aren't named, such as most elements' outer s, or in no orbital, as between the atoms. Most metals' empty p shells aren't projected on, so their neighbours' counts and shares take in part of that weight.", "The remaining notes are on the crystal's structure and ground state.", "r²SCAN can give a metal moments that are too large, or that the real one lacks, and can choose the wrong order."], "structure": {"cell": {"a": 6.477, "c": 5.116}, "sites": [["Nb", "2a", 0, 0, 0], ["V", "4d", 0, 0.5, 0.25], ["Al", "8h", 0.3009, 0.3009, 0]], "relaxed_in": "r²SCAN", "starting_structure": "a calculated one from the Alexandria database"}, "values": {"filled_shells": {"Nb 4d": {"electrons_per_atom": 4.5, "centre_eV": -1.74, "lower_mark_eV": -5.0, "upper_mark_eV": -0.3}, "V 3d": {"electrons_per_atom": 4.0, "centre_eV": -1.73, "lower_mark_eV": -3.8, "upper_mark_eV": -0.7}, "Al 3p": {"electrons_per_atom": 2.3, "centre_eV": -3.3, "lower_mark_eV": -7.0, "upper_mark_eV": -1.1}}, "states_at_the_fermi_level_per_eV_per_atom": 0.53, "mean_states_per_eV_per_atom_in_ranges_from_the_fermi_level": {"−1.5 to 0 eV": 0.79, "−0.3 to 0 eV": 0.45, "0 to 0.3 eV": 0.35, "0 to 1.5 eV": 0.51}, "shares_at_the_fermi_level_percent": {"Nb 4d": 43, "V 3d": 40, "Al 3p": 10, "the rest": 7}, "states_at_the_fermi_level_per_eV_per_atom_of_its_element": {"Nb 4d": 1.62, "V 3d": 0.74, "Al 3p": 0.092}}, "ground_state": {"method": "r²SCAN", "program": "our DFT code", "energy_above_hull_meV_per_atom": 34, "magnetic_order": "antiferromagnetic"}, "notes_on_the_results": {"notes": ["Within 1.5 eV of the Fermi level the density of states, per eV and atom and averaged over about 0.1 eV, is highest (1.35) at −1.35 eV. It stays above half of that from −2.68 to −0.63 eV, which reaches beyond those 1.5 eV. Within 1.5 eV of the Fermi level it is lowest (0.11) at +0.50 eV."]}, "run_times": {"this_property": ["Our DFT code, r²SCAN single point with density of states (14 atoms, 252 k-points, 1,300-point k-mesh for the density of states, spin-polarised): 35 s on 16 vCPUs (AMD EPYC)."]}}